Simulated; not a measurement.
{"formula": "WPd2Cu", "space_group": "R3m", "property": "electric field gradients and quadrupole couplings", "method": {"name": "r²SCAN", "program": "our DFT code", "known_error": "In our tests on 74 crystals, 83 quadrupole couplings of various elements lay typically 10% from the measured ones, and within 25% four times in five, though small ones can be far off."}, "notes": ["The gradients are for atoms at rest. Vzz is the tensor's principal value of largest size. A coupling is the size of eQVzz/h, for the isotope's tabulated quadrupole moment Q (Stone, IAEA, INDC(NDS)-0833, 2021). A site's number counts its element's sites in the structure's order.", "Spin–orbit coupling is left out, which can move the gradients at and beside W. In our tests it moved some heavy elements' by next to nothing, and Bi's in Bi₂Se₃ by over half.", "We haven't compared a gradient at W with measurement, so the known error doesn't cover it."], "caution": "Some of these results are doubtful; see the notes after them.", "structure": {"cell": {"a": 2.777, "c": 25.896}, "sites": [["W", "3a", 0, 0, 0], ["Pd", "3a", 0, 0, 0.2485], ["Pd", "3a", 0, 0, 0.4188], ["Cu", "3a", 0, 0, 0.8335]], "relaxed_in": "r²SCAN", "starting_structure": "a calculated one from the Alexandria database"}, "values": {"sites": {"W": {"Vzz_1e21_V_per_m2": 7.58, "asymmetry": 0.0}, "Pd1": {"Vzz_1e21_V_per_m2": 4.14, "asymmetry": 0.0, "isotope": "105Pd", "quadrupole_coupling_size_MHz": 66.0, "highest_NQR_line_MHz": 19.8}, "Pd2": {"Vzz_1e21_V_per_m2": 4.4, "asymmetry": 0.0, "isotope": "105Pd", "quadrupole_coupling_size_MHz": 70.2, "highest_NQR_line_MHz": 21.1}, "Cu": {"Vzz_1e21_V_per_m2": -0.09, "asymmetry": 0.0, "Vzz_axis": "along c", "isotope": "63Cu", "quadrupole_coupling_size_MHz": 0.488, "highest_NQR_line_MHz": 0.244}}}, "ground_state": {"method": "r²SCAN", "program": "our DFT code", "energy_above_hull_meV_per_atom": 132, "magnetic_order": "none"}, "notes_on_the_results": {"notes": ["At Cu, a coarser mesh of k-points changes the gradient by 16%.", "By Löwdin's projections, Cu's d orbitals hold 9.79 electrons, and dxy + dx²−y² − (dxz + dyz)/2 − dz² is +0.02, with z along the axis of Vzz. These counts move charge from anions to cations, so they compare only between sites with like neighbours, and to about 0.03 electron. A positive imbalance makes Vzz more positive, but uneven p orbitals, which aren't counted, often outweigh it.", "The gradient at Pd1 and Pd2 is what is left of large parts that cancel. In our repeats of gradients over 0.3 × 10²¹ V/m² that passed our other checks, our DFT code's and VASP's sizes differed by over a quarter at 3 of 36 sites of Pd and 12 of 55 of Pt.", "At W, Pd1 and Pd2, a coarser mesh of k-points may change the gradient by up to a quarter, or by 0.04 × 10²¹ V/m² where it is small."]}, "run_times": {"this_property": ["Our DFT code, r²SCAN single point with electric field gradients, 2 runs (4 atoms): 24 s (8,192 k-points) and 69 s (21,296 k-points) on 16 vCPUs (Intel Xeon).", "Our DFT code, r²SCAN single point (4 atoms, 4,563 k-points): 1.8 min on 4 vCPUs (Intel Xeon).", "Together these used 32 vCPU-minutes."]}}